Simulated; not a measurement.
{"property": "formation energy of a vacancy, by several methods", "host": "Ga2O3", "host_structure": "β-phase", "defect": "neutral vacancy of O, on that one of its 3 unlike sites whose bonds in r²SCAN's perfect crystal are about Ga 1.83, Ga 1.94, Ga 1.94 Å", "charge": 0, "unpaired_electrons": 0, "definition": "The energy to take one atom of O out of the crystal and into half a free O₂ molecule in its triplet, which each method calculates in a box of 11 Å at Γ, with no empirical correction. The vacancy was relaxed from one slightly shaken start, and no other form or spin was sought. The neutral state needn't be the stable one.", "in_every_method": "The structures are r²SCAN's, in fixed supercells on the host's r²SCAN lattice, and the other methods' values are at those. A method shares the doubts of those that it builds on. There is no zero-point, thermal or spin–orbit term, and the two functionals have no added dispersion term. The values are for supercells with no spin polarisation, and a state with opposite moments on two parts of the defect can be lower.", "check_against_measurements": "The measured energies are few and unsure, and were converted to these references. Those of O vacancies are in MgO, SrO, BaO, Cu₂O and ThO₂, where ThO₂'s is of an ionised vacancy, and the methods agree far better with each other than with MgO's, BaO's and ThO₂'s. Those of F centres are in CsCl, CsBr and CsI.", "methods": [{"method": "r²SCAN", "program": "dft", "how": "Plane-wave PAW DFT at 520 eV, in 240 sites. The structures were relaxed with one mean-value k-point, and the value is from single points with 2×2×2 k-points.", "known_error": "It missed 5 measured O vacancies by 0.98 eV on average (at worst 1.89 too low), and 3 F centres by 0.27.", "formation_energy_eV": 4.88}, {"method": "HSE06", "program": "dft", "how": "r²SCAN's value, plus the change from r²SCAN to HSE06 in self-consistent single points, in 90 sites at 520 eV with 2×2×2 k-points.", "known_error": "It missed 5 measured O vacancies by 1.25 eV on average (at worst 2.31 too low), and 3 F centres by 0.53.", "formation_energy_eV": 4.7}, {"method": "RPA+ on r²SCAN's orbitals", "program": "dft", "how": "r²SCAN's value, plus the change from r²SCAN to exact exchange with random-phase correlation and a local short-range correction, evaluated once on r²SCAN's orbitals. That is for the whole cell of 90 sites at 500 eV, without the cores' correlation, at the one k-point (½, ½, 0).", "known_error": "It missed 5 measured O vacancies by 0.90 eV on average (at worst 1.82 too low), and 3 F centres by 0.13.", "formation_energy_eV": 5.12, "each_run_with_its_scf": ["25.8 minutes on 32 vCPUs, with 24 GiB", "26.2 minutes on 32 vCPUs, with 23 GiB", "0.5 minutes on 32 vCPUs, with 3 GiB"]}, {"method": "RPA+ on HSE06's orbitals", "program": "dft", "how": "HSE06's value, plus the change from HSE06 to exact exchange with random-phase correlation and a local short-range correction, evaluated once on HSE06's orbitals. That is for the whole cell of 90 sites at 500 eV, without the cores' correlation, at the one k-point (½, ½, 0).", "known_error": "It missed 5 measured O vacancies by 0.86 eV on average (at worst 1.76 too low), and 3 F centres by 0.12.", "formation_energy_eV": 5.15, "each_run_with_its_scf": ["26.4 minutes on 32 vCPUs, with 34 GiB", "26.6 minutes on 32 vCPUs, with 33 GiB", "1.1 minutes on 32 vCPUs, with 3 GiB"]}, {"method": "CCSD(T) embedded in RPA+", "program": "dft", "how": "The value in RPA+ on HSE06's orbitals, plus the change when coupled cluster with singles, doubles and perturbative triples replaces it for 62 electrons on and around 4 O and 3 Ga in the perfect crystal, and for the same region with its defect, in the same cell and at the same k-point. It keeps about 8 to 11 virtual natural orbitals for each occupied one, with an MP2 correction for more. The rest of the crystal stays in RPA+. The molecule is wholly in CCSD(T).", "known_error": "It missed 5 measured O vacancies by 0.84 eV on average (at worst 1.71 too low), and 3 F centres by 0.05. More virtual orbitals raised MgO's by 0.03 eV, but a Schottky pair's in NaCl by 0.27. No larger region was tried, and it could move a value by tenths of an eV.", "formation_energy_eV": 5.38, "each_run_with_its_scf_and_rpa": ["67.3 minutes on 32 vCPUs, with 42 GiB", "56.1 minutes on 32 vCPUs, with 33 GiB", "1.1 minutes on 32 vCPUs, with 3 GiB", "3.3 minutes on 32 vCPUs, with 8 GiB"]}], "warnings_in_those_runs": {"correlation_precision": "With these settings, the correlated method runs partly below double precision."}, "structures": {"about": "r²SCAN's places in the smaller cell, in Å, of the atoms near the change, in the perfect crystal and then with each defect. A star marks CCSD(T)'s region.", "unit_cell_ang": [[0.0, 3.039, 0.0], [-1.386, 0.0, 5.64], [6.127, -1.519, 0.0]], "supercell_ang": [[0.0, -9.117, 0.0], [7.513, -4.558, -5.64], [10.869, 0.0, 5.64]], "atoms": ["O* 0.00 0.00 0.00 → absent", "Ga* -0.47 0.00 -1.77 → -0.38 0.00 -1.44", "Ga* -0.35 -1.52 1.16 → -0.37 -1.55 1.15", "Ga* -0.35 1.52 1.16 → -0.37 1.54 1.14", "O* -0.52 0.00 2.56 → -0.53 0.00 2.49", "O* 1.54 1.52 1.85 → 1.52 1.49 1.79", "O* 1.54 -1.52 1.85 → 1.52 -1.49 1.80", "O -2.26 1.52 0.83 → -2.26 1.51 0.81", "O -2.26 -1.52 0.83 → -2.27 -1.52 0.81", "O -1.46 -1.52 -2.06 → -1.44 -1.48 -2.04", "O -1.46 1.52 -2.06 → -1.45 1.48 -2.04", "O 0.00 3.04 0.00 → 0.00 3.05 -0.01", "O 0.00 -3.04 0.00 → 0.00 -3.05 -0.01", "O 2.41 -1.52 -1.23 → 2.41 -1.52 -1.23", "O 2.41 1.52 -1.23 → 2.42 1.52 -1.23", "O 0.87 0.00 -3.08 → 0.86 -0.01 -3.03", "Ga 2.87 -1.52 0.54 → 2.90 -1.52 0.53", "Ga 2.87 1.52 0.54 → 2.90 1.52 0.53"]}, "run_times": ["r²SCAN relaxation of the crystal, in the DFT code (10 atoms): 24 s on 16 vCPUs (AMD EPYC).", "r²SCAN relaxation, in the DFT code, 3 runs (2 to 239 atoms): 8 to 87 s each on 16 vCPUs (AMD EPYC).", "r²SCAN single point, in the DFT code, 5 runs (2 to 240 atoms): 11 to 175 s each on 16 vCPUs (AMD EPYC).", "HSE06 single point, in the DFT code, 3 runs (2 to 90 atoms): 15 to 144 s each on 16 vCPUs (AMD EPYC).", "RPA+ single point on r²SCAN's orbitals, in the DFT code, 2 runs (89 to 90 atoms): 1,551 to 1,571 s each on 32 vCPUs (AMD EPYC).", "RPA+ single point, in the DFT code, 2 runs (2 atoms): 34 to 67 s each on 32 vCPUs (Intel Xeon).", "RPA+ single point on HSE06's orbitals, in the DFT code, 2 runs (89 to 90 atoms): 1,586 to 1,598 s each on 32 vCPUs (AMD EPYC).", "CCSD(T) within RPA+ single point on HSE06's orbitals, in the DFT code, 2 runs (89 to 90 atoms): 3,370 to 4,042 s each on 32 vCPUs (AMD EPYC).", "CCSD(T) within RPA+ single point, in the DFT code (2 atoms): 201 s on 32 vCPUs (Intel Xeon)."]}